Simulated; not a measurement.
{"formula": "Zr4GeP2", "space_group": "Cmcm", "property": "Bader charges", "method": {"name": "r²SCAN, with Bader's analysis of the density", "program": "our DFT code", "known_error": "In our tests on over 100 crystals, our DFT code's and VASP's mean charges of an element differed by 0.01 e in the median, and by about 0.3 e at most, in perchlorates, where our DFT code's match a calculation with all the electrons."}, "notes": ["Sites are numbered by element in the order of the structure's list, and are given only where an element's atoms differ by 0.05 e or more.", "A Bader charge is not an oxidation state: in a salt it's usually smaller, and in an alloy it also counts how the atoms share the space.", "Our own script averages the atoms' charges, and gives any maximum of the density on a bond between two like atoms of a non-metal or metalloid to those atoms.", "Electrons between the atoms, as in an electride, count as an atom's unless the density has a maximum there."], "values": {"mean_charges_e": {"Zr": 1.43, "Ge": -1.81, "P": -1.95}, "charges_of_unlike_sites_e": {"Zr1": 1.57, "Zr2": 1.4, "Zr3": 1.37}, "mean_basin_volumes_Å3": {"Zr": 16.1, "Ge": 28.1, "P": 23.4}}, "structure": {"cell": {"a": 3.738, "b": 12.006, "c": 12.41}, "sites": [["Zr", "4a", 0, 0, 0], ["Zr", "4c", 0, 0.4412, 0.25], ["Zr", "8f", 0, 0.2721, 0.6211], ["Ge", "4c", 0, 0.104, 0.25], ["P", "8f", 0, 0.3627, 0.0619]], "relaxed_in": "r²SCAN", "starting_structure": "a calculated one from the Alexandria database"}, "ground_state": {"method": "r²SCAN", "program": "our DFT code", "energy_above_hull_meV_per_atom": 62, "magnetic_order": "none"}, "run_times": {"this_property": ["Our DFT code, r²SCAN single point with Bader charges (14 atoms, 324 k-points): 15 s on 16 vCPUs (AMD EPYC)."]}}